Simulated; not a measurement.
{"formula": "LaZr4N6", "space_group": "Cmcm", "property": "plasma frequency and Fermi velocity", "method": {"name": "r²SCAN", "program": "The DFT code and BoltzTraP2 26.3.1", "known_error": "In our tests on 28 metals, its plasma frequencies missed the measured ones by 13% in the median and were mostly too high, most of all in the magnets Fe and FeSn, at 1.7 and 2.6 times the measured."}, "notes": ["BoltzTraP2 interpolated the bands from 164 irreducible k-points. The sums over the Fermi surface are at 300 K, without spin–orbit coupling. The plasma frequency is Drude's, unscreened. All electrons are taken to have one mean free path λ, which isn't calculated. Correlations that make electrons heavier are left out."], "values": {"plasma_frequency_eV": 2.8, "rms_fermi_velocity_1e5_m_per_s": 6.04, "resistivity_times_mean_free_path_1e-16_ohm_m2": 40.9, "lowest_plasma_frequency_eV": 1.44, "highest_plasma_frequency_eV": 4.24, "resistivity_times_mean_free_path_along_best_axis_1e-16_ohm_m2": 19.2, "resistivity_times_mean_free_path_along_worst_axis_1e-16_ohm_m2": 104}, "structure": {"cell": {"a": 3.254, "b": 10.797, "c": 16.612}, "sites": [["La", "4c", 0, 0.1519, 0.25], ["Zr", "8f", 0, 0.1046, 0.6351], ["Zr", "8f", 0, 0.3693, 0.5469], ["N", "4a", 0, 0, 0], ["N", "4c", 0, 0.8222, 0.25], ["N", "8f", 0, 0.2704, 0.082], ["N", "8f", 0, 0.4672, 0.6539]], "relaxed_in": "r²SCAN", "starting_structure": "a calculated one from the Alexandria database"}, "ground_state": {"method": "r²SCAN", "program": "dft", "energy_above_hull_meV_per_atom": 0, "magnetic_order": "none"}, "notes_on_the_results": {"notes": ["The plasma frequency is 4.24 eV along a, 1.89 along b and 1.44 along c, with a root mean square of 2.80. On their own k-mesh, these sums have 0.11 states per eV and atom at the Fermi level.", "The resistivity times λ is 19.2 × 10⁻¹⁶ Ω m² along a, 87.0 along b and 104 along c, with a harmonic mean of 40.9."]}, "run_times": {"this_property": ["r²SCAN single point with band energies, 3 runs (22 atoms, 160 k-points): from 19 s (bands at 72 k-points) to 59 s (bands at 320 k-points) on 16 vCPUs (AMD EPYC), summing to 1.7 min.", "BoltzTraP2, band interpolation and Boltzmann transport, 2 runs (22 atoms, 4 bands): 3 s (72 irreducible k-points) and 4 s (164 irreducible k-points) on 4 vCPUs (AMD EPYC).", "Together these used 27 vCPU-minutes."]}}